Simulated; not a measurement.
{"formula": "GdPdBi", "space_group": "F-43m", "property": "electronic permittivity and Born charges", "method": {"name": "HSE06 perturbation theory, with the ions held, on the structure from r²SCAN+rVV10, in its magnetic order and averaged over that order's domains", "program": "dft", "known_error": "In our tests of HSE06 on 15 magnetic insulators, beside four in which it gave no value or didn't finish, the electronic permittivity was typically 6% from the measured one, and no crystal's mean error was much over 10%, except in two compounds of Eu, whose values were 20 and 51% too high."}, "notes": ["The indices and the reflectance, at normal incidence, hold well below the gap and above the vibrations, and the polarisability is by Clausius and Mossotti's relation.", "The structure's stability wasn't tested in HSE06.", "The remaining notes are on the crystal's structure and ground state.", "The ground state's two gaps alone don't show whether spin–orbit coupling has inverted the bands.", "Without spin–orbit coupling, the gap in r²SCAN+rVV10 of a compound of Pb, Bi or Po can be far wider than the real one, as it is in PbTe and Bi₂Te₃.", "With spin–orbit coupling a gap in r²SCAN+rVV10 is usually too narrow, unless the bands are inverted, so it needn't be nearer the real one than the gap without.", "r²SCAN+rVV10 can choose the wrong magnetic order, or give one to a crystal that really has none."], "caution": "Some of these results are doubtful; see the notes after them.", "values": {"electronic_permittivity": 18.9, "refractive_index": 4.35, "principal_refractive_indices": [4.347, 4.347, 4.347], "birefringence": 0.0, "reflectance_below_the_gap": 0.392, "electronic_polarisability_Å3_per_formula_unit": 15.3, "electronic_permittivity_tensor": [[18.9, 0, 0], [0, 18.9, 0], [0, 0, 18.9]], "born_charges_e": [{"site": "Gd", "mean": 2.48}, {"site": "Pd", "mean": -1.49}, {"site": "Bi", "mean": -0.98}]}, "structure": {"cell": {"a": 6.694}, "sites": [["Gd", "4a", 0, 0, 0], ["Pd", "4c", 0.25, 0.25, 0.25], ["Bi", "4b", 0.5, 0.5, 0.5]], "relaxed_in": "r²SCAN+rVV10", "starting_structure": "a calculated one from the Materials Project"}, "ground_state": {"method": "r²SCAN+rVV10", "program": "dft", "energy_above_hull_meV_per_atom": 0, "magnetic_order": "antiferromagnetic"}, "notes_on_the_results": {"notes": ["Where the gap without exact exchange is narrow or closed, as it is here, HSE06's electronic permittivity can be far off.", "Spin–orbit coupling more than halves the gap in r²SCAN+rVV10, so these values, which leave it out, may be far off."]}, "run_times": {"this_property": ["HSE06 single point (6 atoms, 64 k-points, spin-polarised): 19 s on 16 vCPUs (AMD EPYC).", "HSE06 DFPT permittivity and Born charges with their ground state (6 atoms, 64 k-points, 1,152-point non-uniform k-mesh for the field's response in a reduced basis, 3×3×3 k-mesh for the exact exchange in that response, spin-polarised): 46 min on 32 vCPUs (Intel Xeon).", "Together these used 25 vCPU-hours."]}}